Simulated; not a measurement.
{"formula": "Mg2Cr3O8", "space_group": "P-1", "property": "refractive index and optical absorption", "method": {"name": "r²SCAN+U by independent particles, moved to HSE06's gap, without excitons, local fields, phonons or spin–orbit coupling", "program": "dft", "known_error": "We have no test on magnets, and in our tests on 54 other crystals with direct gaps over 1.2 eV, it missed the refractive index measured below the gap by 3% on average."}, "notes": ["HSE06 can hold up moments and open a false gap in a compound that is really a metal, as many with one d electron or a mixed valence are.", "The onsets share the error of HSE06's gap. In our tests on 44 magnetic insulators of 3d metals, HSE06 missed the measured gap, mostly an edge of absorption, by 0.7 eV on average, and was usually too wide.", "Coordinates of k are in the reciprocal axes of the conventional cell.", "The remaining notes are on the crystal's structure and ground state.", "r²SCAN+U can choose the wrong magnetic order, or give one to a crystal that really has none.", "With a U, an order of the d orbitals can distort a crystal far more than it really does."], "caution": "Some of these results are doubtful; see the notes after them.", "values": {"refractive_index_at_long_wavelengths": 2.35, "electronic_permittivity": 5.6, "refractive_index_at_589_nm": 2.86, "refractive_index_at_589_nm_by_polarisation": {"at 55° from b": 2.35, "at 36° from a": 2.62, "at 36° from b": 3.61}, "birefringence_at_long_wavelengths": 0.583, "birefringence_at_589_nm": 1.268, "abbe_number": null, "onset_of_direct_absorption_at_1_per_μm_eV": 2.04, "onset_above_band_gap_eV": 0.03, "onset_of_direct_absorption_at_10_per_μm_eV": 2.33, "direct_absorption_at_589_nm_per_μm": 3.8, "efficiency_of_an_ideal_solar_cell_0.5_μm_thick_by_direct_absorption_percent": 21.3}, "structure": {"cell": {"a": 4.902, "b": 5.647, "c": 5.796, "alpha": 111.83, "beta": 91.23, "gamma": 113.61}, "sites": [["Mg", "2i", 0.1871, 0.4284, 0.6692], ["Cr", "1a", 0, 0, 0], ["Cr", "2i", 0.4986, 0.978, 0.2538], ["O", "2i", 0.076, 0.7985, 0.1584], ["O", "2i", 0.0869, 0.7681, 0.6884], ["O", "2i", 0.4409, 0.2204, 0.0841], ["O", "2i", 0.4586, 0.2205, 0.5828]], "relaxed_in": "r²SCAN+U (U = 1 eV on Cr)", "starting_structure": "a calculated one from the Alexandria database"}, "ground_state": {"method": "r²SCAN+U", "program": "dft", "energy_above_hull_meV_per_atom": 88, "magnetic_order": "ferromagnetic", "kind_of_order_is_decided_in_this_method": false}, "notes_on_the_results": {"notes": ["Every transition is moved up by 1.42 eV, which makes the least direct gap 2.03 eV, as in HSE06. The band gap in HSE06 is 2.00 eV, and without phonons nothing is absorbed between the two.", "The transition across r²SCAN+U's least direct gap, at the zone-boundary point k = (0.5, 0, 0), is weak: its Kane energy 2|p|²/m is 0.24 eV, as a mean over polarisations. No transition at that point up to 3.0 eV higher has a mean Kane energy of 1 eV.", "Some polarisation reaches 1 per μm at 2.03 eV, and at 2.15 eV all of them do, a spread of 0.12 eV. The first polarisation lies at 35° from b and the last at 32° from a, 88° apart.", "Up to 9 eV, the mean ε₂, smoothed by 0.1 eV, has peaks of 5.1 at 2.7 eV, 2.2 at 4.0 eV, 5.0 at 6.6 eV and 6.6 at 7.9 eV.", "Light of 589 nm lies above the direct gap, so the index there is the real part of a complex one, which we haven't tested and which can change fast with the wavelength. The mean index rises by 0.2042 from 656 to 486 nm, for an Abbe number of 9.1, which doesn't count, since the crystal absorbs at or near those wavelengths.", "The mean indices, the absorption, its onsets and the efficiency are from n and k averaged over the three principal polarisations, whose permittivities are the eigenvalues of the complex tensor. The electronic permittivity is the mean of those eigenvalues in the static limit, and so needn't be the mean index squared. At 589 nm the three polarisations have indices of 2.35, 2.62 and 3.61, and coefficients 4πk/λ of 1.1, 0.48 and 9.8 per μm. The onsets that are given for single polarisations are for linear ones, which needn't be these. Where the polarisations differ much, a real film or powder can be far from their mean, depending on its grains' size and orientation.", "Sunlight (AM1.5G) offers 14.6 mA/cm² above the band gap of 2.00 eV, of which a film 500 nm thick on a mirror, with no reflection at its front, absorbs 13.6. With only the radiative loss of a perfect absorber with that gap, a film's efficiency would be 21.3%. That is as uncertain as the absorption near the edge.", "The shift exceeds the gap that it corrects, so the strength of the absorption near the edge is uncertain. Where that absorption is strong, the index is uncertain too, even at long wavelengths. In a magnet one shift for all transitions is crude, and those within an ion's own shell, which colour many such crystals, are missing.", "The remaining notes are on the crystal's structure and ground state.", "The crystal's relaxation began in space group C2/m with 13 atoms in the primitive cell, and didn't keep that symmetry.", "Another structure of this formula, one from the Materials Project in space group P6_3mc, lies 16 meV per atom below the crystal.", "The magnetic order is undecided, since the lowest states are too close to rank with confidence.", "The gap depends on the order: in r²SCAN+U and on the same k-points, another state, with opposed spins and no net moment, has a gap that is 0.19 eV wider.", "In our tests on oxides of tetravalent or pentavalent Cr, so narrow a gap in r²SCAN with a U was typically a quarter of HSE06's. So it may be several times too narrow, though the only one that we could set against measurement was too wide."]}, "run_times": {"this_property": ["HSE06 single point with band energies (13 atoms, 64 k-points, bands at 2 k-points, spin-polarised): 43 s on 16 vCPUs (Intel Xeon).", "r²SCAN+U single point with independent-particle optics (13 atoms, 336 k-points, 106 bands, k·p interpolation between the k-points, spin-polarised): 57 s on 16 vCPUs (AMD EPYC).", "r²SCAN+U single point with independent-particle optics (13 atoms, 336 k-points, 1 k-point for the optics, 32 empty bands, spin-polarised): 51 s on 16 vCPUs (AMD EPYC).", "Together these used 40 vCPU-minutes."]}}